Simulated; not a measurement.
{"material": "amorphous Ti₁O₁.₂₂N₀.₅₂ on Si", "family": "amorphous insulators on silicon, germanium and other cubic channels", "design": {"channel": "Si", "host": "Ti", "guest": null, "share": 0.2, "nitrogen": 0.3}, "what": "one periodic stack of amorphous Ti₁O₁.₂₂N₀.₅₂ and Si(001), with two interfaces", "formula": "Ti45N28O64Si88", "method": "A stack is periodic, with two abrupt interfaces on Si(001), and has no native oxide, interlayer, hydrogen or fixed charge. The insulator has just enough extra anions to take the electrons of the faces' cut bonds. The insulator was melted and quenched between the faces by the learned potential PET-MAD, with every mass set to 25 u, under restraints that keep the channel whole, its back bonds free of anions, the anions apart and the film unpolarised. Then r²SCAN relaxed it for up to about eight steps at one k-point, with the channel's inner planes held, and lined up the two sides by the potentials at their atoms. The insulator's edges are medians over 6 cells of the glass alone, which PET-MAD quenched and r²SCAN relaxed. They are from PBE0 with 1/ε∞ of exact exchange, in one snapshot of PET-MAD's zero-point and 300 K vibrations. The channel's edges are HSE06's at r²SCAN's lattice, with the valence edge raised as spin–orbit coupling raises r²SCAN's. The code is our DFT code, but for the channel's lattice and spin–orbit shift and the glass's ε∞, which are VASP's.", "check_against_measurements": {"summary": "This method failed its check, against internal photoemission from one group on 12 channels and photoemission from seven groups on silicon. Between channels, a change in the insulator's conduction edge over the channel's valence edge was 0.68 eV off (root mean square), where 0.5 was allowed and predicting no change gives 0.70. A change of insulator was 0.69 eV off for electrons, against 0.64, and 0.87 for holes, against 0.92. Without silica, both were about twice as far off as predicting no change. Against internal photoemission, the conduction edges of insulators other than silica lay 0.5 eV too low on silicon, on average, and 0.5 eV too high on germanium. Barriers for holes were 0.7 eV too high on average, and Al₂O₃'s and HfO₂'s on silicon 0.9 to 2.3 eV too high. Nine of the alloy channels weren't compared, SiGe among them. The channel's gap, which the barrier for electrons subtracts, is unchecked, as are the density, the permittivity and the bonds.", "properties": {}}, "caveats": ["The potential feels no long-range field, and it sets where the ions near the interface end up, and so the interface's dipole. Melting eight pairs again in r²SCAN moved their mean barriers by up to 0.7 eV, and the standard errors leave that out.", "A stack has a gap if r²SCAN gives it over 0.3 eV at its one k-point. The others are averaged in, and the mean is unsound if they are the majority.", "By our own rule, a cell is partly crystallised if its cations' strongest Bragg peak is over half a perfect crystal's. Glassy ones have 0.15 to 0.4 of it, and some lie between.", "The hybrid's gaps of these glasses can miss those of real films by about 2 eV either way. Silica's is 9.9 eV against a measured 8.9 (Afanas'ev and Stesmans, 2000)."], "against_photoemission": "This very pair wasn't compared. In the check's TiO₂ on Si, the barrier for holes is 1.13 eV above one group's measured value. Nitrogen moves the valence edge, and this design may miss by another amount.", "this_stack": {"electron_barrier_ev": null, "hole_barrier_ev": null, "r2scan_gap_at_one_k_point_ev": 0.218}, "mean_of_all_stacks": {"electron_barrier_ev": null, "hole_barrier_ev": null, "percent_with_a_gap": 0.0}, "partly_crystallised": false, "strongest_bragg_peak_of_the_cations": 0.23, "mean_atom_of_the_channel_faces": {"bonds_to_insulator_anions": 2.0, "bonds_to_insulator_cations": 0.188, "bonds_along_the_face": 0.0, "share_with_under_four_bonds": 0.0}, "largest_force_left_ev_angstrom": 0.09, "quench_ps": 14.4, "structure_from_learned_potential": {"lattice_angstrom": [[10.88, 0.0, 0.0], [0.0, 10.88, 0.0], [0.0, 0.0, 29.149]], "sites_fractional": [["Si", 0.9768, 0.9691, 0.4652], ["Si", 0.2986, 0.2638, 0.476], ["Si", 0.0093, 0.5026, 0.4639], ["Si", 0.2257, 0.7068, 0.468], ["Si", 0.5119, 0.0097, 0.466], ["Si", 0.73, 0.2011, 0.4782], ["Si", 0.4892, 0.4782, 0.4625], ["Si", 0.7799, 0.7568, 0.4642], ["Si", 0.1331, 0.3584, 0.4258], ["Si", 0.3833, 0.1282, 0.4198], ["Si", 0.1302, 0.8666, 0.423], ["Si", 0.3708, 0.6133, 0.418], ["Si", 0.6362, 0.3598, 0.4248], ["Si", 0.8676, 0.1137, 0.4213], ["Si", 0.6249, 0.8654, 0.4222], ["Si", 0.8811, 0.6188, 0.4158], ["Si", 0.9983, 0.2448, 0.3767], ["Si", 0.2507, 0.0003, 0.3759], ["Si", 0.0036, 0.7516, 0.3725], ["Si", 0.2428, 0.4898, 0.3736], ["Si", 0.5055, 0.2522, 0.3735], ["Si", 0.7441, 0.9941, 0.3734], ["Si", 0.4967, 0.7467, 0.3744], ["Si", 0.7475, 0.4935, 0.3744], ["Si", 0.125, 0.125, 0.3266], ["Si", 0.375, 0.375, 0.3266], ["Si", 0.125, 0.625, 0.3266], ["Si", 0.375, 0.875, 0.3266], ["Si", 0.625, 0.125, 0.3266], ["Si", 0.875, 0.375, 0.3266], ["Si", 0.625, 0.625, 0.3266], ["Si", 0.875, 0.875, 0.3266], ["Si", 0.0, 0.0, 0.2799], ["Si", 0.25, 0.25, 0.2799], ["Si", 0.0, 0.5, 0.2799], ["Si", 0.25, 0.75, 0.2799], ["Si", 0.5, 0.0, 0.2799], ["Si", 0.75, 0.25, 0.2799], ["Si", 0.5, 0.5, 0.2799], ["Si", 0.75, 0.75, 0.2799], ["Si", 0.125, 0.375, 0.2333], ["Si", 0.375, 0.125, 0.2333], ["Si", 0.125, 0.875, 0.2333], ["Si", 0.375, 0.625, 0.2333], ["Si", 0.625, 0.375, 0.2333], ["Si", 0.875, 0.125, 0.2333], ["Si", 0.625, 0.875, 0.2333], ["Si", 0.875, 0.625, 0.2333], ["Si", 0.0, 0.25, 0.1866], ["Si", 0.25, 0.0, 0.1866], ["Si", 0.0, 0.75, 0.1866], ["Si", 0.25, 0.5, 0.1866], ["Si", 0.5, 0.25, 0.1866], ["Si", 0.75, 0.0, 0.1866], ["Si", 0.5, 0.75, 0.1866], ["Si", 0.75, 0.5, 0.1866], ["Si", 0.125, 0.125, 0.14], ["Si", 0.375, 0.375, 0.14], ["Si", 0.125, 0.625, 0.14], ["Si", 0.375, 0.875, 0.14], ["Si", 0.625, 0.125, 0.14], ["Si", 0.875, 0.375, 0.14], ["Si", 0.625, 0.625, 0.14], ["Si", 0.875, 0.875, 0.14], ["Si", 0.0001, 0.0031, 0.0936], ["Si", 0.248, 0.2516, 0.091], ["Si", 0.0008, 0.5053, 0.0905], ["Si", 0.2448, 0.753, 0.0931], ["Si", 0.4999, 0.0035, 0.0923], ["Si", 0.7524, 0.2458, 0.0955], ["Si", 0.4999, 0.5044, 0.0938], ["Si", 0.752, 0.7467, 0.0916], ["Si", 0.1265, 0.3816, 0.0427], ["Si", 0.3789, 0.1309, 0.0435], ["Si", 0.1251, 0.8845, 0.0459], ["Si", 0.3736, 0.632, 0.0475], ["Si", 0.6338, 0.3765, 0.0521], ["Si", 0.8762, 0.1271, 0.0471], ["Si", 0.6276, 0.8769, 0.0471], ["Si", 0.8818, 0.6331, 0.0404], ["Si", 0.9764, 0.2731, 0.9999], ["Si", 0.2665, 0.991, 0.9978], ["Si", 0.9831, 0.7946, 0.994], ["Si", 0.2794, 0.4892, 0.9982], ["Si", 0.4923, 0.2837, 0.0029], ["Si", 0.7684, 0.9855, 0.0009], ["Si", 0.4729, 0.7816, 0.0029], ["Si", 0.7704, 0.475, 0.0025], ["Ti", 0.3825, 0.4199, 0.7846], ["Ti", 0.8608, 0.7086, 0.7909], ["O", 0.6902, 0.9281, 0.7707], ["O", 0.4422, 0.9714, 0.7078], ["O", 0.1448, 0.9281, 0.6752], ["O", 0.383, 0.6459, 0.8334], ["Ti", 0.1155, 0.3333, 0.6226], ["Ti", 0.7755, 0.7361, 0.675], ["O", 0.0758, 0.3148, 0.7711], ["Ti", 0.9867, 0.5733, 0.8588], ["Ti", 0.6477, 0.1653, 0.9182], ["N", 0.738, 0.1297, 0.8095], ["Ti", 0.5745, 0.8661, 0.7285], ["Ti", 0.8738, 0.3854, 0.5593], ["N", 0.2022, 0.6899, 0.6162], ["O", 0.3219, 0.7446, 0.6949], ["N", 0.7949, 0.2155, 0.5343], ["O", 0.4405, 0.7976, 0.6178], ["O", 0.5507, 0.2645, 0.9521], ["Ti", 0.93, 0.4046, 0.759], ["N", 0.2277, 0.8329, 0.7754], ["O", 0.4567, 0.5242, 0.6752], ["Ti", 0.0624, 0.7991, 0.6268], ["Ti", 0.6103, 0.8454, 0.6004], ["Ti", 0.1474, 0.633, 0.5593], ["O", 0.0441, 0.2494, 0.6685], ["O", 0.5835, 0.5723, 0.8698], ["N", 0.721, 0.7189, 0.6044], ["Ti", 0.2717, 0.8919, 0.7181], ["N", 0.6118, 0.1029, 0.4964], ["Ti", 0.1768, 0.4195, 0.7235], ["Ti", 0.5556, 0.0698, 0.6583], ["N", 0.3191, 0.3157, 0.7324], ["Ti", 0.9419, 0.115, 0.5553], ["O", 0.7215, 0.4742, 0.5664], ["N", 0.5066, 0.0498, 0.5964], ["O", 0.4543, 0.019, 0.7996], ["O", 0.2588, 0.5326, 0.9455], ["O", 0.2038, 0.1631, 0.6209], ["Ti", 0.1435, 0.8915, 0.9087], ["O", 0.0139, 0.2107, 0.8589], ["Ti", 0.9158, 0.3425, 0.9115], ["N", 0.9469, 0.5549, 0.7977], ["O", 0.0126, 0.2541, 0.5726], ["N", 0.9807, 0.0048, 0.6094], ["N", 0.3937, 0.3828, 0.4935], ["Ti", 0.9158, 0.5222, 0.658], ["Ti", 0.1045, 0.1547, 0.7963], ["O", 0.6043, 0.7106, 0.7031], ["O", 0.007, 0.9705, 0.886], ["Ti", 0.3886, 0.3583, 0.6679], ["O", 0.6521, 0.1331, 0.7226], ["Ti", 0.2442, 0.6691, 0.8031], ["O", 0.6162, 0.3656, 0.701], ["O", 0.5487, 0.7927, 0.5442], ["O", 0.3681, 0.8819, 0.9888], ["Ti", 0.6286, 0.6038, 0.5552], ["O", 0.8362, 0.2523, 0.7366], ["O", 0.2773, 0.9629, 0.5764], ["Ti", 0.7455, 0.2704, 0.6805], ["O", 0.0035, 0.4713, 0.605], ["O", 0.553, 0.0828, 0.8791], ["O", 0.9062, 0.0471, 0.693], ["O", 0.4905, 0.2583, 0.7806], ["O", 0.2163, 0.4642, 0.5632], ["Ti", 0.0664, 0.0764, 0.6572], ["O", 0.4057, 0.3072, 0.6015], ["O", 0.3141, 0.3995, 0.8395], ["O", 0.6346, 0.3339, 0.8411], ["O", 0.2553, 0.8614, 0.8652], ["Ti", 0.607, 0.9884, 0.8319], ["O", 0.6715, 0.5225, 0.9644], ["N", 0.0011, 0.4735, 0.709], ["O", 0.8275, 0.4748, 0.8794], ["Ti", 0.377, 0.4306, 0.5591], ["O", 0.3855, 0.3851, 0.9966], ["Ti", 0.8088, 0.0085, 0.6402], ["O", 0.4623, 0.561, 0.5841], ["O", 0.8503, 0.7776, 0.7352], ["O", 0.7535, 0.4228, 0.7773], ["Ti", 0.2935, 0.9667, 0.8137], ["O", 0.803, 0.2082, 0.8957], ["Ti", 0.3613, 0.6659, 0.6424], ["Ti", 0.8708, 0.8536, 0.9049], ["Ti", 0.1475, 0.1619, 0.9062], ["Ti", 0.3991, 0.1494, 0.743], ["O", 0.7616, 0.5653, 0.6879], ["Ti", 0.6642, 0.2671, 0.7788], ["Ti", 0.6585, 0.0994, 0.5626], ["O", 0.6862, 0.0581, 0.9632], ["O", 0.2808, 0.191, 0.5255], ["Ti", 0.5943, 0.5353, 0.7135], ["N", 0.2513, 0.5348, 0.7613], ["N", 0.9326, 0.4466, 0.5091], ["O", 0.0281, 0.0545, 0.508], ["O", 0.5172, 0.7284, 0.9539], ["N", 0.2709, 0.7274, 0.5239], ["N", 0.8745, 0.8962, 0.9731], ["N", 0.2338, 0.4227, 0.6587], ["Ti", 0.8092, 0.0592, 0.7522], ["O", 0.1563, 0.6081, 0.8541], ["O", 0.928, 0.7446, 0.8517], ["Ti", 0.3794, 0.8444, 0.5488], ["O", 0.5265, 0.5208, 0.7722], ["O", 0.7709, 0.7239, 0.9185], ["O", 0.7574, 0.6883, 0.515], ["O", 0.1125, 0.6068, 0.4829], ["N", 0.941, 0.7075, 0.6558], ["O", 0.2429, 0.2866, 0.9143], ["Ti", 0.8828, 0.0931, 0.8486], ["Ti", 0.7026, 0.4789, 0.8364], ["N", 0.9614, 0.0608, 0.7895], ["N", 0.0519, 0.4363, 0.8959], ["Ti", 0.5375, 0.6975, 0.8191], ["O", 0.4103, 0.9433, 0.499], ["O", 0.4367, 0.1846, 0.6781], ["N", 0.8779, 0.864, 0.4885], ["N", 0.8712, 0.3756, 0.9759], ["O", 0.8236, 0.3712, 0.643], ["N", 0.0088, 0.7483, 0.5668], ["N", 0.2023, 0.0235, 0.9454], ["O", 0.5718, 0.8328, 0.8532], ["O", 0.207, 0.0952, 0.8461], ["O", 0.0521, 0.769, 0.9428], ["O", 0.7086, 0.6543, 0.8035], ["Ti", 0.2205, 0.4537, 0.8909], ["O", 0.5599, 0.564, 0.4992], ["Ti", 0.3264, 0.1185, 0.5804], ["N", 0.6744, 0.9141, 0.6665], ["Ti", 0.6323, 0.6406, 0.9245], ["O", 0.0198, 0.2166, 0.9496], ["O", 0.7762, 0.9597, 0.8717], ["N", 0.7092, 0.1485, 0.6319], ["Ti", 0.8498, 0.8015, 0.552], ["N", 0.7567, 0.9581, 0.5733], ["N", 0.2409, 0.0745, 0.7584], ["O", 0.4829, 0.7848, 0.7699]]}, "structure_after_r2scan": {"lattice_angstrom": [[10.88, 0.0, 0.0], [0.0, 10.88, 0.0], [0.0, 0.0, 29.149]], "sites_fractional": [["Si", 0.9735, 0.9719, 0.4643], ["Si", 0.2874, 0.2643, 0.4745], ["Si", 0.0089, 0.5094, 0.4636], ["Si", 0.2256, 0.712, 0.465], ["Si", 0.5091, 0.0153, 0.4655], ["Si", 0.7289, 0.2076, 0.476], ["Si", 0.4837, 0.4747, 0.4637], ["Si", 0.7737, 0.7604, 0.4623], ["Si", 0.1289, 0.3617, 0.4259], ["Si", 0.3792, 0.1313, 0.4194], ["Si", 0.1288, 0.8714, 0.4224], ["Si", 0.3728, 0.6144, 0.4181], ["Si", 0.6358, 0.3647, 0.4253], ["Si", 0.8668, 0.117, 0.4206], ["Si", 0.6197, 0.8684, 0.4221], ["Si", 0.8785, 0.6216, 0.4156], ["Si", 0.998, 0.2466, 0.3758], ["Si", 0.251, 0.0012, 0.3748], ["Si", 0.0033, 0.7525, 0.3722], ["Si", 0.2436, 0.4902, 0.3736], ["Si", 0.5055, 0.2535, 0.3735], ["Si", 0.7432, 0.9943, 0.3732], ["Si", 0.4963, 0.7471, 0.3736], ["Si", 0.7476, 0.4947, 0.3738], ["Si", 0.125, 0.125, 0.3266], ["Si", 0.375, 0.375, 0.3266], ["Si", 0.125, 0.625, 0.3266], ["Si", 0.375, 0.875, 0.3266], ["Si", 0.625, 0.125, 0.3266], ["Si", 0.875, 0.375, 0.3266], ["Si", 0.625, 0.625, 0.3266], ["Si", 0.875, 0.875, 0.3266], ["Si", 0.0, 0.0, 0.2799], ["Si", 0.25, 0.25, 0.2799], ["Si", 0.0, 0.5, 0.2799], ["Si", 0.25, 0.75, 0.2799], ["Si", 0.5, 0.0, 0.2799], ["Si", 0.75, 0.25, 0.2799], ["Si", 0.5, 0.5, 0.2799], ["Si", 0.75, 0.75, 0.2799], ["Si", 0.125, 0.375, 0.2333], ["Si", 0.375, 0.125, 0.2333], ["Si", 0.125, 0.875, 0.2333], ["Si", 0.375, 0.625, 0.2333], ["Si", 0.625, 0.375, 0.2333], ["Si", 0.875, 0.125, 0.2333], ["Si", 0.625, 0.875, 0.2333], ["Si", 0.875, 0.625, 0.2333], ["Si", 0.0, 0.25, 0.1866], ["Si", 0.25, 0.0, 0.1866], ["Si", 0.0, 0.75, 0.1866], ["Si", 0.25, 0.5, 0.1866], ["Si", 0.5, 0.25, 0.1866], ["Si", 0.75, 0.0, 0.1866], ["Si", 0.5, 0.75, 0.1866], ["Si", 0.75, 0.5, 0.1866], ["Si", 0.125, 0.125, 0.14], ["Si", 0.375, 0.375, 0.14], ["Si", 0.125, 0.625, 0.14], ["Si", 0.375, 0.875, 0.14], ["Si", 0.625, 0.125, 0.14], ["Si", 0.875, 0.375, 0.14], ["Si", 0.625, 0.625, 0.14], ["Si", 0.875, 0.875, 0.14], ["Si", 0.9996, 0.003, 0.093], ["Si", 0.2479, 0.2516, 0.0912], ["Si", 0.0004, 0.5051, 0.0907], ["Si", 0.2443, 0.7537, 0.0928], ["Si", 0.4987, 0.0034, 0.0921], ["Si", 0.751, 0.2471, 0.0955], ["Si", 0.4977, 0.5062, 0.0941], ["Si", 0.7507, 0.7479, 0.0918], ["Si", 0.1254, 0.3802, 0.0428], ["Si", 0.3776, 0.1316, 0.043], ["Si", 0.1243, 0.884, 0.0444], ["Si", 0.3721, 0.6325, 0.0467], ["Si", 0.6303, 0.3782, 0.0527], ["Si", 0.8736, 0.1274, 0.0468], ["Si", 0.6238, 0.8743, 0.0466], ["Si", 0.8812, 0.6347, 0.0407], ["Si", 0.9735, 0.2743, 0.0002], ["Si", 0.2659, 0.9914, 0.9967], ["Si", 0.9804, 0.7941, 0.9932], ["Si", 0.2762, 0.489, 0.9986], ["Si", 0.4894, 0.2867, 0.0036], ["Si", 0.7652, 0.9845, 0.002], ["Si", 0.4698, 0.7807, 0.0009], ["Si", 0.7667, 0.4793, 0.0041], ["Ti", 0.3741, 0.4381, 0.7853], ["Ti", 0.8582, 0.72, 0.7905], ["O", 0.6833, 0.9425, 0.7667], ["O", 0.4368, 0.9864, 0.706], ["O", 0.1341, 0.9372, 0.6745], ["O", 0.3768, 0.6542, 0.8327], ["Ti", 0.1152, 0.3353, 0.6229], ["Ti", 0.7757, 0.7439, 0.6744], ["O", 0.0637, 0.3247, 0.7703], ["Ti", 0.9781, 0.5839, 0.8633], ["Ti", 0.6459, 0.1632, 0.9202], ["N", 0.7304, 0.1396, 0.8089], ["Ti", 0.5653, 0.8778, 0.7262], ["Ti", 0.8739, 0.3936, 0.5593], ["N", 0.2004, 0.7064, 0.6138], ["O", 0.3221, 0.7653, 0.6931], ["N", 0.7894, 0.2273, 0.5327], ["O", 0.4365, 0.8201, 0.6163], ["O", 0.5538, 0.2654, 0.9535], ["Ti", 0.9181, 0.4154, 0.7574], ["N", 0.2232, 0.845, 0.7742], ["O", 0.4432, 0.5444, 0.6772], ["Ti", 0.0587, 0.8112, 0.6237], ["Ti", 0.6061, 0.861, 0.5979], ["Ti", 0.1503, 0.6446, 0.5562], ["O", 0.0436, 0.2588, 0.6698], ["O", 0.5889, 0.5822, 0.8653], ["N", 0.7181, 0.7357, 0.6029], ["Ti", 0.264, 0.9077, 0.7172], ["N", 0.6115, 0.109, 0.4944], ["Ti", 0.1708, 0.4298, 0.7235], ["Ti", 0.5421, 0.0844, 0.6569], ["N", 0.3106, 0.3295, 0.7356], ["Ti", 0.9325, 0.1216, 0.554], ["O", 0.7282, 0.4909, 0.5702], ["N", 0.4959, 0.0685, 0.5941], ["O", 0.447, 0.034, 0.7986], ["O", 0.2484, 0.5365, 0.9465], ["O", 0.1991, 0.1702, 0.6194], ["Ti", 0.1373, 0.8955, 0.9084], ["O", 0.0067, 0.2164, 0.8567], ["Ti", 0.9021, 0.3537, 0.9135], ["N", 0.9164, 0.5535, 0.8036], ["O", 0.0047, 0.2591, 0.5732], ["N", 0.9728, 0.0137, 0.6091], ["N", 0.3836, 0.3798, 0.4918], ["Ti", 0.9152, 0.5311, 0.6563], ["Ti", 0.0937, 0.166, 0.796], ["O", 0.6012, 0.7221, 0.7011], ["O", 0.0046, 0.9802, 0.8868], ["Ti", 0.3905, 0.3756, 0.6646], ["O", 0.6415, 0.1513, 0.721], ["Ti", 0.2362, 0.6828, 0.8041], ["O", 0.595, 0.3817, 0.6908], ["O", 0.5463, 0.8017, 0.543], ["O", 0.3667, 0.8825, 0.9857], ["Ti", 0.6295, 0.6166, 0.5588], ["O", 0.8238, 0.2646, 0.7374], ["O", 0.2628, 0.965, 0.5753], ["Ti", 0.7297, 0.2836, 0.6793], ["O", 0.0049, 0.4759, 0.6051], ["O", 0.5484, 0.0956, 0.8777], ["O", 0.8954, 0.0623, 0.6914], ["O", 0.489, 0.2774, 0.7805], ["O", 0.2284, 0.4875, 0.5607], ["Ti", 0.0575, 0.0847, 0.6569], ["O", 0.4099, 0.3398, 0.6005], ["O", 0.3072, 0.4106, 0.84], ["O", 0.6541, 0.3554, 0.8378], ["O", 0.2445, 0.8676, 0.8626], ["Ti", 0.5991, 0.0035, 0.8301], ["O", 0.6707, 0.5264, 0.9649], ["N", 0.9937, 0.4925, 0.7107], ["O", 0.8198, 0.492, 0.8846], ["Ti", 0.3908, 0.4584, 0.555], ["O", 0.3841, 0.3873, 0.9927], ["Ti", 0.7979, 0.0234, 0.639], ["O", 0.4661, 0.5885, 0.59], ["O", 0.8499, 0.7841, 0.7341], ["O", 0.7342, 0.4467, 0.7669], ["Ti", 0.2864, 0.9793, 0.8131], ["O", 0.7958, 0.2176, 0.8961], ["Ti", 0.3607, 0.684, 0.6406], ["Ti", 0.8647, 0.863, 0.9057], ["Ti", 0.1382, 0.1656, 0.9062], ["Ti", 0.392, 0.1684, 0.7431], ["O", 0.7563, 0.5764, 0.6828], ["Ti", 0.6593, 0.2836, 0.7796], ["Ti", 0.6501, 0.1147, 0.5603], ["O", 0.6817, 0.0496, 0.9622], ["O", 0.2647, 0.1896, 0.5231], ["Ti", 0.588, 0.5489, 0.7124], ["N", 0.2398, 0.5492, 0.7618], ["N", 0.9341, 0.4568, 0.5099], ["O", 0.0201, 0.0566, 0.5082], ["O", 0.5131, 0.7262, 0.9515], ["N", 0.2727, 0.7349, 0.5207], ["N", 0.8723, 0.8975, 0.9734], ["N", 0.2285, 0.4293, 0.6589], ["Ti", 0.8002, 0.0743, 0.7508], ["O", 0.1444, 0.6153, 0.8533], ["O", 0.9237, 0.7577, 0.8504], ["Ti", 0.3746, 0.8512, 0.5484], ["O", 0.5153, 0.5395, 0.7696], ["O", 0.7622, 0.7341, 0.9166], ["O", 0.7471, 0.6926, 0.5131], ["O", 0.111, 0.6162, 0.4818], ["N", 0.9377, 0.7168, 0.653], ["O", 0.2337, 0.2919, 0.9138], ["Ti", 0.8742, 0.1027, 0.8478], ["Ti", 0.7187, 0.5045, 0.8312], ["N", 0.9526, 0.0696, 0.7882], ["N", 0.0426, 0.4427, 0.8956], ["Ti", 0.5309, 0.7107, 0.8186], ["O", 0.4078, 0.9562, 0.5008], ["O", 0.4242, 0.2003, 0.6776], ["N", 0.8711, 0.8677, 0.4863], ["N", 0.8678, 0.3791, 0.9778], ["O", 0.8252, 0.3775, 0.6451], ["N", 0.0043, 0.7616, 0.5645], ["N", 0.1998, 0.0277, 0.9441], ["O", 0.5631, 0.847, 0.8512], ["O", 0.1995, 0.1044, 0.845], ["O", 0.0414, 0.7695, 0.9397], ["O", 0.7019, 0.6758, 0.8001], ["Ti", 0.2125, 0.4566, 0.892], ["O", 0.5309, 0.5427, 0.5111], ["Ti", 0.3152, 0.1176, 0.5768], ["N", 0.665, 0.9306, 0.6643], ["Ti", 0.6309, 0.6394, 0.9233], ["O", 0.0124, 0.2213, 0.9486], ["O", 0.7719, 0.9697, 0.8712], ["N", 0.6972, 0.1623, 0.6307], ["Ti", 0.8445, 0.8102, 0.5495], ["N", 0.7516, 0.9749, 0.5713], ["N", 0.2359, 0.0864, 0.7573], ["O", 0.4783, 0.7974, 0.7685]]}, "definitions": "The barrier for holes is the channel's valence edge less the insulator's, and that for electrons is the insulator's conduction edge less the channel's. By our own rule, the glass's valence edge passes over one filled level for every 20 anions, which in oxides usually puts it 0.2 to 0.7 eV under the highest, and with nitrogen can put it further. Its conduction edge passes over up to as many empty levels that are spread over fewer than ten atoms.", "notes_on_the_results": {"why_null": "Most of this design's stacks have no gap, so charge can cross their interfaces and pin the line-up. The mean barriers are left null, as are those of each stack with no gap."}, "run_times": ["r²SCAN and HSE06 on the channel's crystal in our DFT code (8 atoms): 26 s on 16 vCPUs (Intel Xeon).", "melt, quench and vibrations of the glass with PET-MAD, 6 runs (107 atoms): 1,959 to 2,448 s each on 4 vCPUs (AMD EPYC).", "r²SCAN relaxation of the glass in our DFT code, 6 runs (107 atoms): 174 to 356 s each on 16 vCPUs (AMD EPYC).", "levels of the glass in our DFT code, once with HSE06 and twice with dielectric-dependent PBE0, 6 runs (107 atoms): 289 to 565 s each on 16 vCPUs (AMD EPYC).", "melt and quench of the insulator on the channel with PET-MAD, 10 runs (225 atoms): 580 to 1,264 s each on 16 vCPUs (AMD EPYC, Intel Xeon).", "r²SCAN relaxation of the stack in our DFT code, 10 runs (225 atoms): 143 to 339 s each on 16 vCPUs (AMD EPYC, Intel Xeon)."]}